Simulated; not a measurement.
{"material": "perovskite SrTiO₃ with 1 Ba for Sr in 4 formula units, as a (111) film at −2% biaxial strain", "wanted": "its permittivity, soft modes and gap, as a capacitor's dielectric", "series": ["perovskite SrTiO₃ with 1 Ba for Sr in 4 formula units, as a (hkl) film at −2% biaxial strain: the film's plane changes", "perovskite SrTiO₃ with n times 1 Ba for Sr, with its cations in a quasi-random order, as a (111) film at −2% biaxial strain: the share changes", "perovskite SrTiO₃ with 1 Ba for Sr in 4 formula units, as a (111) film under biaxial strain: the strain changes", "perovskite SrTiO₃ with n times 1 Ba for Sr, in the lowest arrangement found, as a (111) film at −2% biaxial strain: the share changes"], "method": "Plane-wave PAW DFT in VASP 6.6.1 (a patched build, r10), at 0 K and without spin, in a neutral periodic cell, Sr₃BaTi₄O₁₂. It has a cutoff of 600 eV, mostly the GW potentials, a correction for Pulay stress, and 16 k-points, moved a quarter of a step off Γ. The learned potential PET-MAD searched for distortions from 33 shaken starts, and PBEsol relaxed its lowest minimum. Each functional relaxed the atoms and the lattice itself, and went on downhill wherever a vibration at Γ was unstable, alone or with a strain, whose stiffness was taken from the learned potential. So only distortions with this cell's period were tried. The film is a bulk cell with no surfaces, which can stretch and shear out of its plane. Its strain is counted from the stress-free cell's lattice in the same functional, made cubic at its own volume, and is positive in tension. Force constants are by central differences: along all 57 directions in PBEsol, and along the soft and polar ones (12 in r²SCAN+rVV10 and 13 in the LDA) in the others, with PBEsol's between the rest. Optical permittivities and Born charges are by perturbation theory, which VASP doesn't have for meta-GGAs. So each permittivity that is labelled r²SCAN+rVV10 has that functional's structure and forces, but PBEsol's optical part and Born charges on that structure. For fields of 1 MV/cm, the atoms are relaxed at fixed strain under the field's forces on their zero-field Born charges, with the symmetry that the field leaves. Gaps are on a finer mesh through Γ. A hybrid's is for the r²SCAN+rVV10 structure, as PBEsol's gap there plus the hybrid's change from it on a coarse mesh. The dielectric-dependent hybrid is PBE0 with its share of exact exchange set to 1 over PBEsol's mean optical permittivity there.", "definitions": "Permittivities are relative and at fixed strain, for one domain with classical ions at 0 K, and have no part from moving walls, hopping defects or carriers. a, b and c are the conventional axes of the ideal perovskite structure, as this cell deforms them. Where it shears them, values along a, b and c are along the three perpendicular directions that lie nearest to them. A mean is a third of the trace. A numerical range is for every force constant being 0.1 eV/Å² stiffer or softer, and a permittivity is given as over a value where a direction that carries a dipole is too flat to resolve. The permittivity between two fields is the change in electric displacement over the change in field, each applied to the relaxed cell. An axis's soft mode is the lowest transverse vibration that gives at least a tenth of the ions' permittivity along it, or else the one that gives most. Where several give about a tenth, a slight change in the forces can change which that is. Even with no strain, a film's plane can split equal vibrations, and so their share. A negative frequency is an imaginary one. A polar distortion is one that allows a polarisation which the ions on their ideal sites wouldn't, and may be only a dopant's off-centring. Shifts are from the nearest ideal sites, less the anions' mean shift. Their polarisation has no part from the electrons, and includes that of the atoms that move around a dopant or vacancy, which isn't ferroelectricity. Space groups hold within 0.012 Å, and coordinations are Hoppe's effective ones. A cell's framework is the bonds of the cations on Ti's sites, up to 1.3 times each one's mean length. The cell counts as its phase while it keeps most of the ideal framework's bonds, gains few others, and keeps roughly its shape, so it may be tilted, distorted, or rebuilt around a dopant.", "known_errors": ["Against measurements, where the first method is judged by marks that were set beforehand. In these checks alone, a cell with any polar distortion counts as having a 1/ε of 0, since none of the measured crystals is ferroelectric.", "1/ε of titanates and KTaO₃ at room temperature, in r²SCAN+rVV10, PBEsol and the LDA: 5 values are off by a mean 46%, 61% and 32%, or with signs −43%, −61% and −12% (mark 20%). That misses. Scored again afterwards, with each polar cell's own permittivity: 5 values are off by a mean 36%, 42% and 32%, or with signs −33%, −41% and −12%.", "1/ε of rutile, titanates and BaZrO₃ under 50 K, in r²SCAN+rVV10, PBEsol and the LDA: 6 values are off by a mean 32%, 49% and 31%, or with signs −27%, −49% and −2.7% (mark 20%). That misses.", "1/ε between undoped oxides or their axes, in r²SCAN+rVV10, PBEsol and the LDA: 20 changes are off by 23%, 24% and 26% of their mean size (mark 50%); the sign is right in 20, 20 and 20 of 20 (mark 80%). That passes. Scored again afterwards, with each polar cell's own permittivity: 20 changes are off by 24%, 26% and 26% of their mean size; the sign is right in 20, 19 and 20 of 20.", "1/ε with doping or alloying, in rutile, perovskites and MgO, where Al in rutile has only a sign, in r²SCAN+rVV10, PBEsol and the LDA: 7 changes are off by 132%, 122% and 136% of their mean size (mark 50%); the sign is right in 8, 5 and 7 of 10 (mark 80%). That misses. Scored again afterwards, with each polar cell's own permittivity: 7 changes are off by 62%, 72% and 63% of their mean size; the sign is right in 8, 6 and 7 of 10.", "Whether a crystal, alloy or strained film is ferroelectric when cold, in r²SCAN+rVV10, PBEsol and the LDA: it's right in 17, 15 and 17 of 19 (mark 80%). That passes.", "Anatase's soft mode under strain, with no measurement on strained rutile, in r²SCAN+rVV10, PBEsol and the LDA: 3 changes are off by 113%, 121% and 62% of their mean size (mark 50%); the sign is right in 3, 3 and 3 of 3 (mark 100%). That misses.", "SrTiO₃'s permittivity between ±1 MV/cm at room temperature, from a fit that is probably extrapolated, and which of two directions in rutile a field lowers more, in r²SCAN+rVV10, PBEsol and the LDA: 1 value is off by 39%, 54% and 17%, or with signs 39%, 54% and 17% (mark 30%); the sign is right in 1, 1 and 1 of 1 (mark 100%). That misses.", "Undoped oxides' soft modes at room temperature, in r²SCAN+rVV10, PBEsol and the LDA: 11 values are off by a mean 17%, 27% and 15%, or with signs −14%, −27% and −9% (mark 15%). That misses.", "Lattice constants from rutile to RuO₂, IrO₂ and SnO₂, in r²SCAN+rVV10, PBEsol and the LDA: 6 changes are off by 10%, 17% and 16% of their mean size (mark 20%); the sign is right in 6, 6 and 6 of 6 (mark 100%). That passes.", "Undoped oxides' lattice constants at room temperature, in r²SCAN+rVV10, PBEsol and the LDA: 12 values are off by a mean 0.2%, 0.3% and 1.2%, or with signs −0.2%, −0.3% and −1.2% (mark 0.5%). That passes.", "Undoped oxides' optical permittivity, which for the first method is PBEsol's on its structure, in r²SCAN+rVV10, PBEsol and the LDA: 7 values are off by a mean 15%, 16% and 15%, or with signs 15%, 16% and 15% (mark 10%). That misses.", "Undoped oxides' gaps, mostly optical ones, in HSE06, the dielectric-dependent hybrid, r²SCAN+rVV10, PBEsol and the LDA: 18 values are off by a mean 8%, 6%, 29%, 42% and 40%, or with signs −2.6%, 3.0%, −29%, −42% and −40% (mark 10%); 11 changes are off by 38%, 20%, 38%, 48% and 43% of their mean size (mark 50%); the sign is right in 10, 11, 10, 9 and 10 of 11 (mark 80%). That passes.", "Undoped SrTiO₃ is slightly ferroelectric here in r²SCAN+rVV10 and PBEsol, but not in the LDA, so a change that undoes this can raise its permittivity. The real crystal isn't polar even when cold, because of its ions' quantum motion, which is left out here.", "A ferroelectric cell's permittivity is that of one frozen domain. So a dopant or strain that makes it more polar can lower it here, and yet raise it at room temperature, by bringing the Curie point nearer. No such permittivity has a check against measurements.", "A finer k-mesh moved a soft mode's force constant by up to 0.1 eV/Å² in rutile, anatase and SrTiO₃, which is about 3% of a permittivity of 100, and 30% of one of 1,000. Equivalent axes can differ by as much. Four cases were repeated whole on finer meshes, which moved their gaps by under 1%.", "In the first 63 repeats in Quantum ESPRESSO, with other potentials, PBEsol's 1/ε differed by a median 3%. Soft crystals differed more: KTaO₃'s permittivity was about 330 here and 2,500 there, and BaO's 109 and 75.", "A doped cell is one arrangement, and not an average over them. So the arrangement, and the cell's shape, can decide the sign of a change, and of a trend with the share.", "The learned potential slightly favours polar forms. Of the first 135 cells that were searched again from another seed, two ended lower, by 1 and 4 meV per formula unit. "], "doubts": ["Some of these results are doubtful; see the notes after them."], "static_permittivity_normal_to_the_film": {"r²SCAN+rVV10": 550, "PBEsol": 240, "LDA": 400}, "static_permittivity_along_a_b_c": {"r²SCAN+rVV10": [340, 340, 339], "PBEsol": [209, 209, 248], "LDA": [280, 280, 295]}, "mean_static_permittivity": {"r²SCAN+rVV10": 339, "PBEsol": 222, "LDA": 285}, "principal_static_permittivities": {"r²SCAN+rVV10": [231, 235, 550], "PBEsol": [199, 210, 256], "LDA": [214, 238, 401]}, "optical_permittivity_along_a_b_c": {"PBEsol on the r²SCAN+rVV10 structure": [6.35, 6.35, 6.34], "PBEsol": [6.28, 6.28, 6.29], "LDA": [6.42, 6.42, 6.38]}, "normal to the film": {"static_permittivity's_numerical_range": {"r²SCAN+rVV10": [454, "no upper bound"], "PBEsol": [218, 273], "LDA": [349, 468]}, "permittivity_between_fields_of_±1_MV_per_cm": {"r²SCAN+rVV10": 299, "PBEsol": 330, "LDA": 249}, "polarisation_gained_in_each_field_uC_per_cm2": {"r²SCAN+rVV10": [38.07, 14.78], "PBEsol": [46.61, 11.61], "LDA": [27.15, 16.74]}, "energy_stored_in_each_field_J_per_cm3": {"r²SCAN+rVV10": [5.69, 5.45], "PBEsol": [5.0, 4.91], "LDA": [10.35, 6.59]}}, "soft_mode_along_a_b_c_per_cm": {"r²SCAN+rVV10": [67, 67, 67], "PBEsol": [105, 105, 91], "LDA": [77, 77, 77]}, "its_share_of_the_ions'_permittivity": {"r²SCAN+rVV10": [0.48, 0.48, 0.49], "PBEsol": [0.22, 0.22, 0.53], "LDA": [0.37, 0.37, 0.53]}, "the_cell's_lowest_and_highest_optical_vibration_per_cm": {"PBEsol": [41, 840]}, "gap_eV": {"r²SCAN+rVV10": 2.27, "PBEsol": 1.94, "LDA": 1.88, "HSE06": 3.38, "dielectric-dependent hybrid": 3.28}, "dielectric-dependent_hybrid's_share_of_exact_exchange": 0.158, "space_group": {"r²SCAN+rVV10": "Pm, with a polar distortion", "PBEsol": "Pm, with a polar distortion", "LDA": "Pm, with a polar distortion"}, "a_b_c_A": {"r²SCAN+rVV10": [3.887, 3.887, 3.886], "PBEsol": [3.883, 3.883, 3.88], "LDA": [3.847, 3.847, 3.841]}, "angles_deg": {"r²SCAN+rVV10": [88.8, 88.8, 88.8], "PBEsol": [88.8, 88.8, 88.7], "LDA": [88.7, 88.7, 88.6]}, "volume_per_formula_unit_A3": {"r²SCAN+rVV10": 58.68, "PBEsol": 58.45, "LDA": 56.81}, "mean_polar_shift_of_Ti_along_a_b_c_A": {"r²SCAN+rVV10": [-0.028, -0.028, -0.025], "PBEsol": [-0.043, -0.043, -0.037], "LDA": [-0.014, -0.014, -0.007]}, "polarisation_of_the_ions'_shifts_by_formal_charges_uC_per_cm2": {"r²SCAN+rVV10": 7.0, "PBEsol": 10.9, "LDA": 3.3}, "mean_angle_at_the_anions_that_join_octahedra_deg": {"r²SCAN+rVV10": 177.6, "PBEsol": 174.9, "LDA": 173.9}, "as_a_film": {"normal_along_a_b_c": [0.58, 0.58, 0.58], "mean_stress_in_the_plane_GPa": {"r²SCAN+rVV10": -8.1, "PBEsol": -7.4, "LDA": -8.1}, "energy_over_the_stress-free_cell_meV_per_formula_unit": {"r²SCAN+rVV10": 56.9, "PBEsol": 52.6, "LDA": 56.7}}, "what_explains_them_in_r²SCAN+rVV10": {"by_element": {"Ba": {"mean_bond_A": 2.769, "shortest_bond_A": 2.719, "coordination": 11.9, "largest_shift_A": 0.03, "mean_PBEsol_born_charge_along_a_b_c_e": [2.78, 2.78, 2.75]}, "Sr": {"mean_bond_A": 2.737, "shortest_bond_A": 2.68, "coordination": 11.9, "largest_shift_A": 0.04, "mean_PBEsol_born_charge_along_a_b_c_e": [2.57, 2.57, 2.57]}, "Ti": {"mean_bond_A": 1.941, "shortest_bond_A": 1.901, "coordination": 6.0, "largest_shift_A": 0.05, "mean_PBEsol_born_charge_along_a_b_c_e": [7.22, 7.22, 7.23]}, "O": {"largest_shift_A": 0.05, "mean_PBEsol_born_charge_along_a_b_c_e": [-3.28, -3.28, -3.28]}}, "framework's_bonds": {"ideal": 24, "lost": 0, "new": 0}, "valence_edge": {"over_the_mean_potential_at_the_oxygen_cores_eV": 122.22, "elements'_shares": {"O": 0.99}}, "conduction_edge": {"over_the_mean_potential_at_the_oxygen_cores_eV": 124.49, "elements'_shares": {"Ti": 0.93}}}, "changes": {"from": "perovskite SrTiO₃ with 1 Ba for Sr in 4 formula units, as a (111) film at 0% biaxial strain", "1000 over the static permittivity normal to the film": {"r²SCAN+rVV10": -2.4, "PBEsol": -0.7, "LDA": 0.5, "methods_agree_on_the_sign": "no"}, "1000 over the mean static permittivity": {"r²SCAN+rVV10": -2.1, "PBEsol": -1.2, "LDA": 1.2, "methods_agree_on_the_sign": "no"}, "the permittivity between fields of ±1 MV/cm normal to the film": {"r²SCAN+rVV10": -49.0, "PBEsol": -43.0, "LDA": -55.0, "methods_agree_on_the_sign": "yes"}, "the gap, in eV": {"r²SCAN+rVV10": -0.13, "PBEsol": -0.08, "LDA": -0.02, "HSE06": -0.13, "dielectric-dependent hybrid": -0.17, "methods_agree_on_the_sign": "too close to tell"}}, "r²SCAN+rVV10_structure": {"cell_A": [[3.928, 3.928, 0.08], [3.846, -3.846, 0.0], [-0.082, -0.082, -7.771]], "fractional_positions": {"Ba": "0.9986 0.0000 0.5006", "Sr": "0.9971 0.0000 0.0013; 0.4964 0.5000 0.5019; 0.4966 0.5000 0.0012", "Ti": "0.9970 0.5000 0.7545; 0.9937 0.5000 0.2495; 0.4972 0.0000 0.7544; 0.4940 0.0000 0.2496", "O": "0.0004 0.5000 0.4988; 0.0055 0.5000 0.9992; 0.2547 0.2527 0.7525; 0.5030 0.0000 0.4989; 0.2544 0.2520 0.2460; 0.5003 0.0000 0.9992; 0.2547 0.7473 0.7525; 0.2544 0.7480 0.2460; 0.7504 0.2516 0.7540; 0.7504 0.7484 0.7540; 0.7506 0.2518 0.2428; 0.7506 0.7482 0.2428"}}, "notes_on_the_results": {"doubts": ["In r²SCAN+rVV10 a vibration that carries a dipole is so soft that the static permittivity normal to the film is uncertain by more than 20%.", "The functionals differ more than twofold on the polarisation of its ions' shifts, so their static permittivities are for different states.", "The dopants have one of several orientations to the film, the same at every strain. In the stress-free cell, PBEsol's permittivity is 132 normal to this plane, and 132 to 272 over the planes that are equivalent without dopants or distortions.", "In r²SCAN+rVV10 and PBEsol a field of 1 MV/cm seems to switch the cell to another polarisation or form, which may even lie slightly lower, so the permittivity between the fields includes that jump, and may not be reversible.", "In r²SCAN+rVV10, PBEsol and the LDA the cell is polar, so its permittivity may be a frozen ferroelectric's, and far from that at room temperature."]}, "run_times": ["a search with the learned potential PET-MAD, 2 runs (20 atoms): 78 to 120 s each on 16 vCPUs (AMD EPYC, Intel Xeon).", "PBEsol relaxation in VASP, 4 runs (20 atoms): 140 to 312 s each on 16 vCPUs (AMD EPYC, Intel Xeon).", "PBEsol forces on displaced atoms in VASP, 8 runs (20 atoms): 679 to 1,934 s each on 16 vCPUs (AMD EPYC, Intel Xeon).", "r²SCAN+rVV10 relaxation in VASP, 3 runs (20 atoms): 731 to 1,581 s each on 16 vCPUs (AMD EPYC, Intel Xeon).", "PBEsol permittivity and Born charges by perturbation theory in VASP, 3 runs (20 atoms): 580 to 1,253 s each on 16 vCPUs (AMD EPYC, Intel Xeon).", "r²SCAN+rVV10 forces on displaced atoms in VASP, 7 runs (20 atoms): 598 to 849 s each on 16 vCPUs (AMD EPYC, Intel Xeon).", "r²SCAN+rVV10 relaxation under constant forces in VASP, 5 runs (20 atoms): 604 to 1,314 s each on 16 vCPUs (AMD EPYC, Intel Xeon).", "r²SCAN+rVV10 levels on a fine mesh in VASP (20 atoms): 459 s on 16 vCPUs (AMD EPYC).", "PBEsol relaxation under constant forces in VASP, 2 runs (20 atoms): 334 to 793 s each on 16 vCPUs (AMD EPYC).", "PBEsol levels on a fine mesh in VASP, 3 runs (20 atoms): 128 to 202 s each on 16 vCPUs (AMD EPYC, Intel Xeon).", "LDA relaxation in VASP, 2 runs (20 atoms): 344 to 547 s each on 16 vCPUs (AMD EPYC).", "LDA forces on displaced atoms in VASP, 3 runs (20 atoms): 137 to 762 s each on 16 vCPUs (AMD EPYC, Intel Xeon).", "LDA permittivity and Born charges by perturbation theory in VASP (20 atoms): 584 s on 16 vCPUs (AMD EPYC).", "LDA relaxation under constant forces in VASP, 2 runs (20 atoms): 308 to 507 s each on 16 vCPUs (AMD EPYC).", "LDA levels on a fine mesh in VASP (20 atoms): 184 s on 16 vCPUs (AMD EPYC).", "HSE06 single point in VASP, 2 runs (20 atoms): 311 to 401 s each on 32 vCPUs (Intel Xeon).", "dielectric-dependent hybrid single point in VASP (20 atoms): 265 s on 32 vCPUs (Intel Xeon)."]}